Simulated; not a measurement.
{"material": "amorphous Al₀.₆Ti₀.₄O₁.₂₄N₀.₃₁ on GaN", "family": "amorphous insulators on GaN and silicon carbide", "design": {"channel": "GaN", "host": "Al", "guest": "Ti", "share": 0.4, "nitrogen": 0.2}, "what": "one periodic stack of amorphous Al₀.₆Ti₀.₄O₁.₂₄N₀.₃₁ and GaN(0001), with two interfaces", "formula": "Al30Ga120Ti20H18N138O67", "method": "Quenched from the melt with the learned potential PET-MAD, and partly relaxed in r²SCAN with the channel's inner planes held. The barriers use this stack's line-up, HSE06 edges for the channel, and dielectric-dependent PBE0 edges for the vibrating glass. The channel is two mirrored halves, whose backs are capped with hydrogen and face each other across a gap.", "check_against_measurements": {"summary": "Barriers for holes were compared with 18 photoemission values from three groups, mostly of simple oxides on GaN. A change of insulator within one group's values was 0.63 eV off, against 1.03 eV for predicting no change, but among the metal oxides alone it was hardly better than predicting no change. Barriers for electrons failed the same check (1.6 eV off, no better than no change), and oxynitrides, the interface's own dipole and the other properties are unchecked.", "properties": {"barrier for holes": {"bar": "missed, with an error in a change of 0.63 eV, where 0.5 was allowed and predicting no change gives 1.03", "least_change_taken_as_resolved": "0.65 eV"}}, "failed": {"barrier for electrons": "an error in a change of 1.63 eV, against a bar of 0.50 and 1.60 for predicting no change"}}, "known_limit": "Against 12 measured cases on GaN and SiC, ten of this method's conduction edges were within about 0.8 eV, as often high as low. MgO's was about 3 eV too low, and that of an oxide of Al and Ti 1.5 eV too high. So a change in the barrier for electrons between insulators was no better than predicting none.", "caveats": ["By our own rule, a cell is partly crystallised if its cations' strongest Bragg peak is over half a perfect crystal's. Glassy ones have 0.15 to 0.4 of it, and some lie between.", "The hybrid's gaps of these glasses can miss those of real films by about 2 eV either way. Silica's is 9.9 eV against a measured 8.9 (Afanas'ev and Stesmans, 2000), and MgO's barriers on GaN are 2.3 eV for holes and 0.1 for electrons, against a measured 1.2 and 2.8 (Supardan and colleagues, 2019)."], "why_null": "On GaN, this method put the conduction edge about 3 eV too low for MgO, and 1.5 eV too high for an oxide of Al and Ti, so it gives no barrier for electrons for insulators like those.", "against_photoemission": "This very pair wasn't compared. In the check's Al₀.₆₄Ti₀.₃₆O₁.₆₈ on GaN, the insulator's conduction edge over the channel's valence edge is 1.55 eV above one group's measured value, and the barrier for holes is 0.66 eV above one group's measured value. Nitrogen moves the valence edge, and this design may miss by another amount.", "quench_ps": 13.8, "partly_crystallised": false, "strongest_bragg_peak_of_the_cations": 0.196, "barriers_ev": {"electrons": null, "holes": 0.534}, "r2scan_gap_at_one_k_point_ev": 1.696, "largest_force_left_ev_angstrom": 0.089, "structure_from_learned_potential": {"lattice_angstrom": [[9.567, 5.524, 0.0], [-9.567, 5.524, 0.0], [0.0, 0.0, 45.634]], "sites_fractional": [["Ga", 0.9947, 0.4987, 0.6142], ["Ga", 0.1662, 0.8334, 0.6168], ["Ga", 0.9996, 0.9949, 0.617], ["Ga", 0.1628, 0.3302, 0.6126], ["Ga", 0.3316, 0.6671, 0.6163], ["Ga", 0.3338, 0.1632, 0.6155], ["Ga", 0.5012, 0.5005, 0.6134], ["Ga", 0.6635, 0.8298, 0.6155], ["Ga", 0.4982, 0.9985, 0.6125], ["Ga", 0.6632, 0.3339, 0.6155], ["Ga", 0.8341, 0.6652, 0.616], ["Ga", 0.8304, 0.167, 0.614], ["N", 0.1645, 0.6652, 0.6017], ["N", 0.3308, 0.9971, 0.6003], ["N", 0.1661, 0.1641, 0.6009], ["N", 0.3317, 0.5003, 0.6018], ["N", 0.4979, 0.8308, 0.6008], ["N", 0.4965, 0.3311, 0.6003], ["N", 0.6684, 0.6672, 0.6005], ["N", 0.8324, 0.9985, 0.6025], ["N", 0.6641, 0.1666, 0.5999], ["N", 0.8298, 0.4982, 0.6002], ["N", 0.0001, 0.8309, 0.6009], ["N", 0.9978, 0.3334, 0.6], ["Ga", 0.1666, 0.6671, 0.5586], ["Ga", 0.3323, 0.9995, 0.5578], ["Ga", 0.1666, 0.1654, 0.5582], ["Ga", 0.3334, 0.5006, 0.5582], ["Ga", 0.4999, 0.8326, 0.558], ["Ga", 0.4996, 0.3325, 0.5579], ["Ga", 0.6678, 0.6671, 0.558], ["Ga", 0.8337, 0.9995, 0.5588], ["Ga", 0.6665, 0.1673, 0.5576], ["Ga", 0.8326, 0.5, 0.5579], ["Ga", 0.0002, 0.833, 0.5585], ["Ga", 0.9994, 0.3336, 0.5575], ["N", 0.0, 0.5, 0.5439], ["N", 0.1667, 0.8333, 0.5439], ["N", 0.0, 0.0, 0.5439], ["N", 0.1667, 0.3333, 0.5439], ["N", 0.3333, 0.6667, 0.5439], ["N", 0.3333, 0.1667, 0.5439], ["N", 0.5, 0.5, 0.5439], ["N", 0.6667, 0.8333, 0.5439], ["N", 0.5, 0.0, 0.5439], ["N", 0.6667, 0.3333, 0.5439], ["N", 0.8333, 0.6667, 0.5439], ["N", 0.8333, 0.1667, 0.5439], ["Ga", 0.0, 0.5, 0.501], ["Ga", 0.1667, 0.8333, 0.501], ["Ga", 0.0, 0.0, 0.501], ["Ga", 0.1667, 0.3333, 0.501], ["Ga", 0.3333, 0.6667, 0.501], ["Ga", 0.3333, 0.1667, 0.501], ["Ga", 0.5, 0.5, 0.501], ["Ga", 0.6667, 0.8333, 0.501], ["Ga", 0.5, 0.0, 0.501], ["Ga", 0.6667, 0.3333, 0.501], ["Ga", 0.8333, 0.6667, 0.501], ["Ga", 0.8333, 0.1667, 0.501], ["N", 0.1667, 0.6667, 0.487], ["N", 0.3333, 1.0, 0.487], ["N", 0.1667, 0.1667, 0.487], ["N", 0.3333, 0.5, 0.487], ["N", 0.5, 0.8333, 0.487], ["N", 0.5, 0.3333, 0.487], ["N", 0.6667, 0.6667, 0.487], ["N", 0.8333, 1.0, 0.487], ["N", 0.6667, 0.1667, 0.487], ["N", 0.8333, 0.5, 0.487], ["N", 0.0, 0.8333, 0.487], ["N", 1.0, 0.3333, 0.487], ["Ga", 0.1667, 0.6667, 0.4441], ["Ga", 0.3333, 1.0, 0.4441], ["Ga", 0.1667, 0.1667, 0.4441], ["Ga", 0.3333, 0.5, 0.4441], ["Ga", 0.5, 0.8333, 0.4441], ["Ga", 0.5, 0.3333, 0.4441], ["Ga", 0.6667, 0.6667, 0.4441], ["Ga", 0.8333, 1.0, 0.4441], ["Ga", 0.6667, 0.1667, 0.4441], ["Ga", 0.8333, 0.5, 0.4441], ["Ga", 0.0, 0.8333, 0.4441], ["Ga", 1.0, 0.3333, 0.4441], ["N", 0.0, 0.5, 0.4301], ["N", 0.1667, 0.8333, 0.4301], ["N", 0.0, 0.0, 0.4301], ["N", 0.1667, 0.3333, 0.4301], ["N", 0.3333, 0.6667, 0.4301], ["N", 0.3333, 0.1667, 0.4301], ["N", 0.5, 0.5, 0.4301], ["N", 0.6667, 0.8333, 0.4301], ["N", 0.5, 0.0, 0.4301], ["N", 0.6667, 0.3333, 0.4301], ["N", 0.8333, 0.6667, 0.4301], ["N", 0.8333, 0.1667, 0.4301], ["Ga", 0.0, 0.5, 0.3872], ["Ga", 0.1667, 0.8333, 0.3872], ["Ga", 0.0, 0.0, 0.3872], ["Ga", 0.1667, 0.3333, 0.3872], ["Ga", 0.3333, 0.6667, 0.3872], ["Ga", 0.3333, 0.1667, 0.3872], ["Ga", 0.5, 0.5, 0.3872], ["Ga", 0.6667, 0.8333, 0.3872], ["Ga", 0.5, 0.0, 0.3872], ["Ga", 0.6667, 0.3333, 0.3872], ["Ga", 0.8333, 0.6667, 0.3872], ["Ga", 0.8333, 0.1667, 0.3872], ["N", 0.1667, 0.6667, 0.3732], ["N", 0.3333, 1.0, 0.3732], ["N", 0.1667, 0.1667, 0.3732], ["N", 0.3333, 0.5, 0.3732], ["N", 0.5, 0.8333, 0.3732], ["N", 0.5, 0.3333, 0.3732], ["N", 0.6667, 0.6667, 0.3732], ["N", 0.8333, 1.0, 0.3732], ["N", 0.6667, 0.1667, 0.3732], ["N", 0.8333, 0.5, 0.3732], ["N", 0.0, 0.8333, 0.3732], ["N", 1.0, 0.3333, 0.3732], ["H", 0.3333, 1.0, 0.3508], ["H", 0.1667, 0.1667, 0.3508], ["H", 0.3333, 0.5, 0.3508], ["H", 0.5, 0.8333, 0.3508], ["H", 0.6667, 0.6667, 0.3508], ["H", 0.6667, 0.1667, 0.3508], ["H", 0.8333, 0.5, 0.3508], ["H", 0.0, 0.8333, 0.3508], ["H", 1.0, 0.3333, 0.3508], ["Ga", 0.0008, 0.5044, 0.0004], ["Ga", 0.1708, 0.8368, 0.9971], ["Ga", 0.0041, 0.0074, 0.0011], ["Ga", 0.1714, 0.3385, 0.0006], ["Ga", 0.3344, 0.6685, 0.9979], ["Ga", 0.332, 0.166, 0.0009], ["Ga", 0.5005, 0.5013, 0.0021], ["Ga", 0.6695, 0.8382, 0.0007], ["Ga", 0.5018, 0.0032, 0.0004], ["Ga", 0.6648, 0.334, 0.0041], ["Ga", 0.8313, 0.6667, 0.998], ["Ga", 0.8345, 0.1712, 0.0028], ["N", 0.1685, 0.6695, 0.013], ["N", 0.3344, 0.0006, 0.0138], ["N", 0.1692, 0.171, 0.015], ["N", 0.3347, 0.5054, 0.0147], ["N", 0.5001, 0.8345, 0.0132], ["N", 0.4955, 0.3327, 0.016], ["N", 0.6686, 0.6709, 0.0137], ["N", 0.8359, 0.0044, 0.0151], ["N", 0.6663, 0.1666, 0.0158], ["N", 0.8348, 0.5037, 0.0143], ["N", 0.0015, 0.8354, 0.012], ["N", 0.003, 0.3382, 0.0137], ["Ga", 0.1678, 0.6677, 0.0562], ["Ga", 0.3332, 0.9997, 0.0567], ["Ga", 0.1673, 0.1674, 0.0573], ["Ga", 0.3335, 0.5012, 0.057], ["Ga", 0.4995, 0.8328, 0.0564], ["Ga", 0.4985, 0.3329, 0.0579], ["Ga", 0.6675, 0.6674, 0.0568], ["Ga", 0.8338, 0.0002, 0.0575], ["Ga", 0.666, 0.1658, 0.058], ["Ga", 0.8342, 0.5014, 0.0571], ["Ga", 0.0006, 0.8332, 0.0558], ["Ga", 0.001, 0.3345, 0.057], ["N", 0.0, 0.5, 0.0709], ["N", 0.1667, 0.8333, 0.0709], ["N", 0.0, 0.0, 0.0709], ["N", 0.1667, 0.3333, 0.0709], ["N", 0.3333, 0.6667, 0.0709], ["N", 0.3333, 0.1667, 0.0709], ["N", 0.5, 0.5, 0.0709], ["N", 0.6667, 0.8333, 0.0709], ["N", 0.5, 0.0, 0.0709], ["N", 0.6667, 0.3333, 0.0709], ["N", 0.8333, 0.6667, 0.0709], ["N", 0.8333, 0.1667, 0.0709], ["Ga", 0.0, 0.5, 0.1138], ["Ga", 0.1667, 0.8333, 0.1138], ["Ga", 0.0, 0.0, 0.1138], ["Ga", 0.1667, 0.3333, 0.1138], ["Ga", 0.3333, 0.6667, 0.1138], ["Ga", 0.3333, 0.1667, 0.1138], ["Ga", 0.5, 0.5, 0.1138], ["Ga", 0.6667, 0.8333, 0.1138], ["Ga", 0.5, 0.0, 0.1138], ["Ga", 0.6667, 0.3333, 0.1138], ["Ga", 0.8333, 0.6667, 0.1138], ["Ga", 0.8333, 0.1667, 0.1138], ["N", 0.1667, 0.6667, 0.1279], ["N", 0.3333, 1.0, 0.1279], ["N", 0.1667, 0.1667, 0.1279], ["N", 0.3333, 0.5, 0.1279], ["N", 0.5, 0.8333, 0.1279], ["N", 0.5, 0.3333, 0.1279], ["N", 0.6667, 0.6667, 0.1279], ["N", 0.8333, 1.0, 0.1279], ["N", 0.6667, 0.1667, 0.1279], ["N", 0.8333, 0.5, 0.1279], ["N", 0.0, 0.8333, 0.1279], ["N", 1.0, 0.3333, 0.1279], ["Ga", 0.1667, 0.6667, 0.1707], ["Ga", 0.3333, 1.0, 0.1707], ["Ga", 0.1667, 0.1667, 0.1707], ["Ga", 0.3333, 0.5, 0.1707], ["Ga", 0.5, 0.8333, 0.1707], ["Ga", 0.5, 0.3333, 0.1707], ["Ga", 0.6667, 0.6667, 0.1707], ["Ga", 0.8333, 1.0, 0.1707], ["Ga", 0.6667, 0.1667, 0.1707], ["Ga", 0.8333, 0.5, 0.1707], ["Ga", 0.0, 0.8333, 0.1707], ["Ga", 1.0, 0.3333, 0.1707], ["N", 0.0, 0.5, 0.1848], ["N", 0.1667, 0.8333, 0.1848], ["N", 0.0, 0.0, 0.1848], ["N", 0.1667, 0.3333, 0.1848], ["N", 0.3333, 0.6667, 0.1848], ["N", 0.3333, 0.1667, 0.1848], ["N", 0.5, 0.5, 0.1848], ["N", 0.6667, 0.8333, 0.1848], ["N", 0.5, 0.0, 0.1848], ["N", 0.6667, 0.3333, 0.1848], ["N", 0.8333, 0.6667, 0.1848], ["N", 0.8333, 0.1667, 0.1848], ["Ga", 0.0, 0.5, 0.2277], ["Ga", 0.1667, 0.8333, 0.2277], ["Ga", 0.0, 0.0, 0.2277], ["Ga", 0.1667, 0.3333, 0.2277], ["Ga", 0.3333, 0.6667, 0.2277], ["Ga", 0.3333, 0.1667, 0.2277], ["Ga", 0.5, 0.5, 0.2277], ["Ga", 0.6667, 0.8333, 0.2277], ["Ga", 0.5, 0.0, 0.2277], ["Ga", 0.6667, 0.3333, 0.2277], ["Ga", 0.8333, 0.6667, 0.2277], ["Ga", 0.8333, 0.1667, 0.2277], ["N", 0.1667, 0.6667, 0.2417], ["N", 0.3333, 1.0, 0.2417], ["N", 0.1667, 0.1667, 0.2417], ["N", 0.3333, 0.5, 0.2417], ["N", 0.5, 0.8333, 0.2417], ["N", 0.5, 0.3333, 0.2417], ["N", 0.6667, 0.6667, 0.2417], ["N", 0.8333, 1.0, 0.2417], ["N", 0.6667, 0.1667, 0.2417], ["N", 0.8333, 0.5, 0.2417], ["N", 0.0, 0.8333, 0.2417], ["N", 1.0, 0.3333, 0.2417], ["H", 0.3333, 1.0, 0.264], ["H", 0.1667, 0.1667, 0.264], ["H", 0.3333, 0.5, 0.264], ["H", 0.5, 0.8333, 0.264], ["H", 0.6667, 0.6667, 0.264], ["H", 0.6667, 0.1667, 0.264], ["H", 0.8333, 0.5, 0.264], ["H", 0.0, 0.8333, 0.264], ["H", 1.0, 0.3333, 0.264], ["O", 0.4186, 0.8863, 0.9085], ["O", 0.9359, 0.2196, 0.7026], ["O", 0.63, 0.321, 0.9654], ["O", 0.7022, 0.89, 0.9609], ["Al", 0.902, 0.1584, 0.7737], ["Al", 0.8611, 0.9462, 0.9398], ["Al", 0.6721, 0.0253, 0.9448], ["Al", 0.8194, 0.4865, 0.6733], ["O", 0.6874, 0.9629, 0.7029], ["N", 0.0245, 0.989, 0.6579], ["N", 0.1391, 0.4848, 0.7009], ["Al", 0.072, 0.6656, 0.8744], ["Ti", 0.6844, 0.6586, 0.6803], ["N", 0.3307, 0.3222, 0.7015], ["O", 0.9913, 0.5086, 0.9584], ["O", 0.9785, 0.482, 0.6556], ["Al", 0.0185, 0.8213, 0.8214], ["Al", 0.342, 0.9161, 0.8751], ["O", 0.2303, 0.9532, 0.8994], ["N", 0.1, 0.1348, 0.9029], ["O", 0.7922, 0.0343, 0.9168], ["O", 0.8917, 0.3666, 0.8076], ["O", 0.8648, 0.4484, 0.7093], ["O", 0.7458, 0.0268, 0.7996], ["O", 0.8101, 0.185, 0.962], ["Ti", 0.8779, 0.0502, 0.8288], ["O", 0.6301, 0.7938, 0.6555], ["O", 0.6526, 0.5462, 0.817], ["N", 0.4974, 0.6534, 0.7063], ["O", 0.4857, 0.1779, 0.9172], ["Al", 0.4964, 0.2128, 0.843], ["O", 0.8996, 0.9701, 0.865], ["O", 0.6769, 0.3008, 0.8552], ["O", 0.0258, 0.7975, 0.8604], ["N", 0.9056, 0.2101, 0.8578], ["O", 0.857, 0.6742, 0.7573], ["Ti", 0.5059, 0.3651, 0.6784], ["N", 0.3351, 0.1549, 0.658], ["O", 0.5218, 0.5052, 0.654], ["Ti", 0.5071, 0.329, 0.942], ["O", 0.5102, 0.0134, 0.6538], ["O", 0.5448, 0.9518, 0.7515], ["Al", 0.9921, 0.8162, 0.6767], ["O", 0.4622, 0.305, 0.871], ["N", 0.6494, 0.5042, 0.7011], ["O", 0.403, 0.0751, 0.7648], ["O", 0.616, 0.7538, 0.7702], ["Ti", 0.8916, 0.3372, 0.9353], ["O", 0.4851, 0.4786, 0.9622], ["N", 0.8426, 0.8112, 0.815], ["O", 0.3304, 0.498, 0.7471], ["O", 0.0358, 0.6803, 0.809], ["Ti", 0.7995, 0.6474, 0.9179], ["O", 0.0381, 0.7202, 0.7046], ["O", 0.8238, 0.1986, 0.654], ["O", 0.0117, 0.0533, 0.9613], ["Al", 0.2284, 0.3532, 0.7694], ["O", 0.2469, 0.7966, 0.7664], ["N", 0.196, 0.8356, 0.9558], ["N", 0.3534, 0.8316, 0.7021], ["O", 0.1727, 0.6502, 0.9074], ["O", 0.437, 0.0421, 0.8504], ["Al", 0.5139, 0.6096, 0.7451], ["O", 0.3361, 0.3276, 0.9211], ["Ti", 0.3628, 0.9295, 0.7418], ["O", 0.3935, 0.5861, 0.9088], ["Ti", 0.9762, 0.3735, 0.7289], ["Al", 0.3053, 0.1066, 0.7894], ["Al", 0.4957, 0.4228, 0.7988], ["O", 0.5687, 0.5082, 0.7655], ["Al", 0.3461, 0.7053, 0.9193], ["O", 0.8041, 0.2117, 0.7502], ["O", 0.5894, 0.1432, 0.704], ["O", 0.1253, 0.2998, 0.6533], ["Al", 0.3062, 0.4792, 0.7074], ["Ti", 0.1968, 0.6863, 0.6839], ["N", 0.2211, 0.4052, 0.8591], ["Ti", 0.3274, 0.5559, 0.8306], ["Ti", 0.6913, 0.6903, 0.8441], ["N", 0.3217, 0.412, 0.8055], ["O", 0.0611, 0.3159, 0.7596], ["O", 0.1924, 0.3427, 0.9604], ["Ti", 0.2832, 0.2818, 0.8807], ["O", 0.5127, 0.0033, 0.959], ["O", 0.0904, 0.0912, 0.7098], ["N", 0.0227, 0.158, 0.8056], ["Al", 0.0772, 0.6683, 0.9369], ["Al", 0.9307, 0.6046, 0.7326], ["O", 0.2407, 0.7614, 0.8541], ["N", 0.6601, 0.3328, 0.6572], ["Ti", 0.3421, 0.9877, 0.9342], ["Al", 0.8429, 0.3311, 0.8436], ["Al", 0.0192, 0.5253, 0.7943], ["O", 0.8445, 0.8231, 0.7004], ["O", 0.9477, 0.626, 0.9085], ["Al", 0.2595, 0.1663, 0.7259], ["O", 0.3095, 0.1464, 0.9592], ["Al", 0.5881, 0.8926, 0.7836], ["Al", 0.6711, 0.0844, 0.7279], ["O", 0.8781, 0.0184, 0.7484], ["O", 0.7247, 0.6551, 0.8789], ["Ti", 0.0403, 0.9434, 0.8878], ["O", 0.2536, 0.2028, 0.764], ["O", 0.2939, 0.0305, 0.7144], ["N", 0.8428, 0.6574, 0.6576], ["N", 0.9112, 0.8496, 0.9159], ["Al", 0.6588, 0.1719, 0.6684], ["O", 0.9867, 0.4864, 0.8627], ["O", 0.8136, 0.6561, 0.958], ["O", 0.1921, 0.9481, 0.8081], ["Al", 0.1739, 0.2665, 0.828], ["Al", 0.056, 0.3808, 0.8743], ["Ti", 0.3433, 0.9915, 0.6764], ["O", 0.2003, 0.5863, 0.8081], ["Al", 0.6178, 0.3093, 0.8925], ["Al", 0.923, 0.1156, 0.8894], ["O", 0.016, 0.3259, 0.9112], ["Al", 0.3512, 0.4868, 0.9412], ["O", 0.4395, 0.8357, 0.8064], ["O", 0.3366, 0.6435, 0.9577], ["Ti", 0.7435, 0.685, 0.7827], ["Ti", 0.2601, 0.7924, 0.8076], ["Ti", 0.167, 0.1629, 0.6706], ["N", 0.181, 0.8387, 0.6591], ["Ti", 0.8874, 0.0081, 0.7105], ["Al", 0.9999, 0.336, 0.671], ["O", 0.7618, 0.3, 0.9104], ["O", 0.3312, 0.6801, 0.6572], ["O", 0.6387, 0.4517, 0.9152], ["O", 0.2099, 0.1571, 0.8496], ["O", 0.0028, 0.5271, 0.756], ["O", 0.449, 0.2496, 0.8089], ["Al", 0.1749, 0.1886, 0.9414], ["O", 0.5116, 0.6661, 0.8404], ["Ti", 0.5151, 0.8042, 0.685]]}, "structure_after_r2scan": {"lattice_angstrom": [[9.567, 5.524, 0.0], [-9.567, 5.524, 0.0], [0.0, 0.0, 45.634]], "sites_fractional": [["Ga", 0.9956, 0.4971, 0.6142], ["Ga", 0.1671, 0.8315, 0.6164], ["Ga", 0.0007, 0.9937, 0.6168], ["Ga", 0.1638, 0.3288, 0.6124], ["Ga", 0.3327, 0.6658, 0.6162], ["Ga", 0.3347, 0.1617, 0.6153], ["Ga", 0.5022, 0.499, 0.6133], ["Ga", 0.6643, 0.8279, 0.6153], ["Ga", 0.4996, 0.9974, 0.6122], ["Ga", 0.6642, 0.3322, 0.6152], ["Ga", 0.8353, 0.6638, 0.6156], ["Ga", 0.8314, 0.1661, 0.614], ["N", 0.1656, 0.6636, 0.6016], ["N", 0.332, 0.9957, 0.6001], ["N", 0.1671, 0.163, 0.6007], ["N", 0.333, 0.4991, 0.6018], ["N", 0.4991, 0.8294, 0.6008], ["N", 0.4976, 0.3303, 0.6003], ["N", 0.669, 0.6656, 0.6004], ["N", 0.833, 0.9973, 0.6025], ["N", 0.6654, 0.1654, 0.5998], ["N", 0.8311, 0.4967, 0.6001], ["N", 0.0013, 0.8299, 0.6007], ["N", 0.9988, 0.3321, 0.6], ["Ga", 0.1666, 0.6668, 0.5586], ["Ga", 0.3324, 0.9993, 0.5578], ["Ga", 0.1668, 0.1653, 0.5581], ["Ga", 0.3335, 0.5005, 0.5582], ["Ga", 0.5, 0.8325, 0.558], ["Ga", 0.4997, 0.3324, 0.5579], ["Ga", 0.6679, 0.6669, 0.558], ["Ga", 0.8337, 0.9994, 0.5588], ["Ga", 0.6667, 0.1673, 0.5576], ["Ga", 0.8328, 0.4998, 0.5579], ["Ga", 0.0004, 0.8328, 0.5584], ["Ga", 0.9995, 0.3335, 0.5575], ["N", 0.0, 0.5, 0.5439], ["N", 0.1667, 0.8333, 0.5439], ["N", 0.0, 0.0, 0.5439], ["N", 0.1667, 0.3333, 0.5439], ["N", 0.3333, 0.6667, 0.5439], ["N", 0.3333, 0.1667, 0.5439], ["N", 0.5, 0.5, 0.5439], ["N", 0.6667, 0.8333, 0.5439], ["N", 0.5, 0.0, 0.5439], ["N", 0.6667, 0.3333, 0.5439], ["N", 0.8333, 0.6667, 0.5439], ["N", 0.8333, 0.1667, 0.5439], ["Ga", 0.0, 0.5, 0.501], ["Ga", 0.1667, 0.8333, 0.501], ["Ga", 0.0, 0.0, 0.501], ["Ga", 0.1667, 0.3333, 0.501], ["Ga", 0.3333, 0.6667, 0.501], ["Ga", 0.3333, 0.1667, 0.501], ["Ga", 0.5, 0.5, 0.501], ["Ga", 0.6667, 0.8333, 0.501], ["Ga", 0.5, 0.0, 0.501], ["Ga", 0.6667, 0.3333, 0.501], ["Ga", 0.8333, 0.6667, 0.501], ["Ga", 0.8333, 0.1667, 0.501], ["N", 0.1667, 0.6667, 0.487], ["N", 0.3333, 1.0, 0.487], ["N", 0.1667, 0.1667, 0.487], ["N", 0.3333, 0.5, 0.487], ["N", 0.5, 0.8333, 0.487], ["N", 0.5, 0.3333, 0.487], ["N", 0.6667, 0.6667, 0.487], ["N", 0.8333, 1.0, 0.487], ["N", 0.6667, 0.1667, 0.487], ["N", 0.8333, 0.5, 0.487], ["N", 0.0, 0.8333, 0.487], ["N", 1.0, 0.3333, 0.487], ["Ga", 0.1667, 0.6667, 0.4441], ["Ga", 0.3333, 1.0, 0.4441], ["Ga", 0.1667, 0.1667, 0.4441], ["Ga", 0.3333, 0.5, 0.4441], ["Ga", 0.5, 0.8333, 0.4441], ["Ga", 0.5, 0.3333, 0.4441], ["Ga", 0.6667, 0.6667, 0.4441], ["Ga", 0.8333, 1.0, 0.4441], ["Ga", 0.6667, 0.1667, 0.4441], ["Ga", 0.8333, 0.5, 0.4441], ["Ga", 0.0, 0.8333, 0.4441], ["Ga", 1.0, 0.3333, 0.4441], ["N", 0.0, 0.5, 0.4301], ["N", 0.1667, 0.8333, 0.4301], ["N", 0.0, 0.0, 0.4301], ["N", 0.1667, 0.3333, 0.4301], ["N", 0.3333, 0.6667, 0.4301], ["N", 0.3333, 0.1667, 0.4301], ["N", 0.5, 0.5, 0.4301], ["N", 0.6667, 0.8333, 0.4301], ["N", 0.5, 0.0, 0.4301], ["N", 0.6667, 0.3333, 0.4301], ["N", 0.8333, 0.6667, 0.4301], ["N", 0.8333, 0.1667, 0.4301], ["Ga", 0.0, 0.5, 0.3872], ["Ga", 0.1667, 0.8333, 0.3872], ["Ga", 0.0, 0.0, 0.3872], ["Ga", 0.1667, 0.3333, 0.3872], ["Ga", 0.3333, 0.6667, 0.3872], ["Ga", 0.3333, 0.1667, 0.3872], ["Ga", 0.5, 0.5, 0.3872], ["Ga", 0.6667, 0.8333, 0.3872], ["Ga", 0.5, 0.0, 0.3872], ["Ga", 0.6667, 0.3333, 0.3872], ["Ga", 0.8333, 0.6667, 0.3872], ["Ga", 0.8333, 0.1667, 0.3872], ["N", 0.1667, 0.6667, 0.3732], ["N", 0.3333, 1.0, 0.3732], ["N", 0.1667, 0.1667, 0.3732], ["N", 0.3333, 0.5, 0.3732], ["N", 0.5, 0.8333, 0.3732], ["N", 0.5, 0.3333, 0.3732], ["N", 0.6667, 0.6667, 0.3732], ["N", 0.8333, 1.0, 0.3732], ["N", 0.6667, 0.1667, 0.3732], ["N", 0.8333, 0.5, 0.3732], ["N", 0.0, 0.8333, 0.3732], ["N", 1.0, 0.3333, 0.3732], ["H", 0.3333, 1.0, 0.3508], ["H", 0.1667, 0.1667, 0.3508], ["H", 0.3333, 0.5, 0.3508], ["H", 0.5, 0.8333, 0.3508], ["H", 0.6667, 0.6667, 0.3508], ["H", 0.6667, 0.1667, 0.3508], ["H", 0.8333, 0.5, 0.3508], ["H", 0.0, 0.8333, 0.3508], ["H", 1.0, 0.3333, 0.3508], ["Ga", 0.0006, 0.5048, 0.0002], ["Ga", 0.1712, 0.8371, 0.9967], ["Ga", 0.0036, 0.0071, 0.0009], ["Ga", 0.1711, 0.3382, 0.0006], ["Ga", 0.334, 0.6678, 0.9979], ["Ga", 0.3317, 0.1655, 0.0009], ["Ga", 0.5003, 0.5014, 0.0022], ["Ga", 0.6692, 0.8382, 0.0005], ["Ga", 0.5018, 0.0031, 1.0], ["Ga", 0.6646, 0.334, 0.0039], ["Ga", 0.8315, 0.6675, 0.9976], ["Ga", 0.8341, 0.1714, 0.0026], ["N", 0.1685, 0.6695, 0.013], ["N", 0.335, 0.0008, 0.0138], ["N", 0.1689, 0.1708, 0.0149], ["N", 0.3345, 0.5049, 0.0147], ["N", 0.5001, 0.8344, 0.0131], ["N", 0.4955, 0.3327, 0.0159], ["N", 0.6687, 0.6711, 0.0136], ["N", 0.8358, 0.0048, 0.0149], ["N", 0.6662, 0.1666, 0.0157], ["N", 0.8347, 0.5042, 0.0141], ["N", 0.0017, 0.8359, 0.012], ["N", 0.0028, 0.3385, 0.0135], ["Ga", 0.1677, 0.6677, 0.0561], ["Ga", 0.3333, 0.9996, 0.0566], ["Ga", 0.1672, 0.1674, 0.0573], ["Ga", 0.3334, 0.5012, 0.057], ["Ga", 0.4994, 0.8329, 0.0563], ["Ga", 0.4984, 0.3328, 0.0578], ["Ga", 0.6677, 0.6675, 0.0567], ["Ga", 0.8338, 0.0003, 0.0574], ["Ga", 0.6658, 0.1658, 0.0578], ["Ga", 0.8342, 0.5017, 0.0569], ["Ga", 0.0006, 0.8332, 0.0557], ["Ga", 0.001, 0.3346, 0.0569], ["N", 0.0, 0.5, 0.0709], ["N", 0.1667, 0.8333, 0.0709], ["N", 0.0, 0.0, 0.0709], ["N", 0.1667, 0.3333, 0.0709], ["N", 0.3333, 0.6667, 0.0709], ["N", 0.3333, 0.1667, 0.0709], ["N", 0.5, 0.5, 0.0709], ["N", 0.6667, 0.8333, 0.0709], ["N", 0.5, 0.0, 0.0709], ["N", 0.6667, 0.3333, 0.0709], ["N", 0.8333, 0.6667, 0.0709], ["N", 0.8333, 0.1667, 0.0709], ["Ga", 0.0, 0.5, 0.1138], ["Ga", 0.1667, 0.8333, 0.1138], ["Ga", 0.0, 0.0, 0.1138], ["Ga", 0.1667, 0.3333, 0.1138], ["Ga", 0.3333, 0.6667, 0.1138], ["Ga", 0.3333, 0.1667, 0.1138], ["Ga", 0.5, 0.5, 0.1138], ["Ga", 0.6667, 0.8333, 0.1138], ["Ga", 0.5, 0.0, 0.1138], ["Ga", 0.6667, 0.3333, 0.1138], ["Ga", 0.8333, 0.6667, 0.1138], ["Ga", 0.8333, 0.1667, 0.1138], ["N", 0.1667, 0.6667, 0.1279], ["N", 0.3333, 1.0, 0.1279], ["N", 0.1667, 0.1667, 0.1279], ["N", 0.3333, 0.5, 0.1279], ["N", 0.5, 0.8333, 0.1279], ["N", 0.5, 0.3333, 0.1279], ["N", 0.6667, 0.6667, 0.1279], ["N", 0.8333, 1.0, 0.1279], ["N", 0.6667, 0.1667, 0.1279], ["N", 0.8333, 0.5, 0.1279], ["N", 0.0, 0.8333, 0.1279], ["N", 1.0, 0.3333, 0.1279], ["Ga", 0.1667, 0.6667, 0.1707], ["Ga", 0.3333, 1.0, 0.1707], ["Ga", 0.1667, 0.1667, 0.1707], ["Ga", 0.3333, 0.5, 0.1707], ["Ga", 0.5, 0.8333, 0.1707], ["Ga", 0.5, 0.3333, 0.1707], ["Ga", 0.6667, 0.6667, 0.1707], ["Ga", 0.8333, 1.0, 0.1707], ["Ga", 0.6667, 0.1667, 0.1707], ["Ga", 0.8333, 0.5, 0.1707], ["Ga", 0.0, 0.8333, 0.1707], ["Ga", 1.0, 0.3333, 0.1707], ["N", 0.0, 0.5, 0.1848], ["N", 0.1667, 0.8333, 0.1848], ["N", 0.0, 0.0, 0.1848], ["N", 0.1667, 0.3333, 0.1848], ["N", 0.3333, 0.6667, 0.1848], ["N", 0.3333, 0.1667, 0.1848], ["N", 0.5, 0.5, 0.1848], ["N", 0.6667, 0.8333, 0.1848], ["N", 0.5, 0.0, 0.1848], ["N", 0.6667, 0.3333, 0.1848], ["N", 0.8333, 0.6667, 0.1848], ["N", 0.8333, 0.1667, 0.1848], ["Ga", 0.0, 0.5, 0.2277], ["Ga", 0.1667, 0.8333, 0.2277], ["Ga", 0.0, 0.0, 0.2277], ["Ga", 0.1667, 0.3333, 0.2277], ["Ga", 0.3333, 0.6667, 0.2277], ["Ga", 0.3333, 0.1667, 0.2277], ["Ga", 0.5, 0.5, 0.2277], ["Ga", 0.6667, 0.8333, 0.2277], ["Ga", 0.5, 0.0, 0.2277], ["Ga", 0.6667, 0.3333, 0.2277], ["Ga", 0.8333, 0.6667, 0.2277], ["Ga", 0.8333, 0.1667, 0.2277], ["N", 0.1667, 0.6667, 0.2417], ["N", 0.3333, 1.0, 0.2417], ["N", 0.1667, 0.1667, 0.2417], ["N", 0.3333, 0.5, 0.2417], ["N", 0.5, 0.8333, 0.2417], ["N", 0.5, 0.3333, 0.2417], ["N", 0.6667, 0.6667, 0.2417], ["N", 0.8333, 1.0, 0.2417], ["N", 0.6667, 0.1667, 0.2417], ["N", 0.8333, 0.5, 0.2417], ["N", 0.0, 0.8333, 0.2417], ["N", 1.0, 0.3333, 0.2417], ["H", 0.3333, 1.0, 0.264], ["H", 0.1667, 0.1667, 0.264], ["H", 0.3333, 0.5, 0.264], ["H", 0.5, 0.8333, 0.264], ["H", 0.6667, 0.6667, 0.264], ["H", 0.6667, 0.1667, 0.264], ["H", 0.8333, 0.5, 0.264], ["H", 0.0, 0.8333, 0.264], ["H", 1.0, 0.3333, 0.264], ["O", 0.4211, 0.8847, 0.9083], ["O", 0.9408, 0.2138, 0.7023], ["O", 0.6332, 0.3217, 0.9653], ["O", 0.7025, 0.8894, 0.9606], ["Al", 0.9025, 0.146, 0.7729], ["Al", 0.8607, 0.9444, 0.9394], ["Al", 0.6735, 0.0253, 0.9445], ["Al", 0.8185, 0.4831, 0.6735], ["O", 0.6901, 0.9565, 0.7029], ["N", 0.0255, 0.9852, 0.6577], ["N", 0.1388, 0.4786, 0.7004], ["Al", 0.0772, 0.6719, 0.8744], ["Ti", 0.6872, 0.6548, 0.6799], ["N", 0.3304, 0.3162, 0.701], ["O", 0.9924, 0.5094, 0.9582], ["O", 0.9794, 0.4793, 0.6554], ["Al", 0.0194, 0.8171, 0.8208], ["Al", 0.3474, 0.9154, 0.8747], ["O", 0.2352, 0.9525, 0.899], ["N", 0.1041, 0.1374, 0.9031], ["O", 0.7949, 0.0365, 0.9166], ["O", 0.887, 0.3682, 0.808], ["O", 0.8668, 0.4423, 0.7091], ["O", 0.7447, 0.0213, 0.7991], ["O", 0.8106, 0.1848, 0.9618], ["Ti", 0.8733, 0.0654, 0.8306], ["O", 0.6318, 0.7889, 0.6552], ["O", 0.6485, 0.5301, 0.8158], ["N", 0.4964, 0.6468, 0.7058], ["O", 0.4869, 0.1791, 0.9174], ["Al", 0.4976, 0.2125, 0.8431], ["O", 0.909, 0.9842, 0.864], ["O", 0.6777, 0.3053, 0.8556], ["O", 0.0313, 0.8024, 0.8599], ["N", 0.9069, 0.2192, 0.8585], ["O", 0.8574, 0.6646, 0.7566], ["Ti", 0.507, 0.3614, 0.6783], ["N", 0.3349, 0.1511, 0.6575], ["O", 0.5227, 0.501, 0.6539], ["Ti", 0.5086, 0.3307, 0.9423], ["O", 0.5105, 0.0124, 0.6533], ["O", 0.5453, 0.9448, 0.7513], ["Al", 0.9942, 0.8121, 0.6763], ["O", 0.4629, 0.305, 0.871], ["N", 0.6543, 0.4995, 0.6998], ["O", 0.4059, 0.0729, 0.7638], ["O", 0.6149, 0.7462, 0.7699], ["Ti", 0.8927, 0.3376, 0.9354], ["O", 0.4849, 0.4781, 0.9624], ["N", 0.838, 0.7911, 0.8146], ["O", 0.3287, 0.4926, 0.7467], ["O", 0.0401, 0.6782, 0.8084], ["Ti", 0.8017, 0.6497, 0.917], ["O", 0.0396, 0.7149, 0.7043], ["O", 0.8245, 0.1966, 0.654], ["O", 0.012, 0.05, 0.9609], ["Al", 0.2287, 0.3474, 0.7689], ["O", 0.2485, 0.7932, 0.7657], ["N", 0.197, 0.8363, 0.9555], ["N", 0.3546, 0.827, 0.7016], ["O", 0.1743, 0.6477, 0.9075], ["O", 0.4457, 0.044, 0.8508], ["Al", 0.5115, 0.6051, 0.7448], ["O", 0.3383, 0.3273, 0.9213], ["Ti", 0.3664, 0.9262, 0.7411], ["O", 0.3959, 0.5858, 0.909], ["Ti", 0.9778, 0.3664, 0.7289], ["Al", 0.3066, 0.1002, 0.7886], ["Al", 0.4924, 0.4124, 0.7973], ["O", 0.5653, 0.4999, 0.7643], ["Al", 0.3477, 0.7043, 0.9195], ["O", 0.8062, 0.2021, 0.7496], ["O", 0.5925, 0.1379, 0.7039], ["O", 0.1254, 0.2955, 0.6529], ["Al", 0.3057, 0.4732, 0.7071], ["Ti", 0.1974, 0.6837, 0.6839], ["N", 0.2204, 0.4037, 0.8584], ["Ti", 0.3293, 0.5525, 0.8294], ["Ti", 0.6897, 0.6744, 0.8424], ["N", 0.3212, 0.4059, 0.805], ["O", 0.0606, 0.3064, 0.7594], ["O", 0.1926, 0.3409, 0.9603], ["Ti", 0.2839, 0.2824, 0.8808], ["O", 0.5146, 0.0038, 0.9588], ["O", 0.092, 0.0826, 0.7094], ["N", 0.0188, 0.1561, 0.8065], ["Al", 0.0792, 0.6689, 0.9366], ["Al", 0.9351, 0.5982, 0.7323], ["O", 0.2436, 0.7619, 0.8542], ["N", 0.66, 0.3291, 0.6568], ["Ti", 0.3428, 0.9877, 0.9337], ["Al", 0.8445, 0.3397, 0.8442], ["Al", 0.019, 0.5211, 0.7941], ["O", 0.8469, 0.818, 0.6996], ["O", 0.9531, 0.633, 0.9081], ["Al", 0.2609, 0.1602, 0.7255], ["O", 0.3103, 0.1459, 0.9594], ["Al", 0.5877, 0.8847, 0.7834], ["Al", 0.672, 0.0765, 0.7275], ["O", 0.882, 0.0074, 0.7484], ["O", 0.7346, 0.6468, 0.8773], ["Ti", 0.0407, 0.947, 0.8864], ["O", 0.2538, 0.1971, 0.7636], ["O", 0.2977, 0.0269, 0.7136], ["N", 0.8445, 0.6543, 0.657], ["N", 0.9085, 0.8516, 0.9139], ["Al", 0.6597, 0.169, 0.6684], ["O", 0.9896, 0.4932, 0.8627], ["O", 0.8168, 0.6622, 0.9576], ["O", 0.1925, 0.9438, 0.8073], ["Al", 0.1734, 0.2642, 0.828], ["Al", 0.0607, 0.3901, 0.8745], ["Ti", 0.344, 0.9906, 0.6755], ["O", 0.1996, 0.5801, 0.8074], ["Al", 0.6179, 0.3115, 0.8926], ["Al", 0.9302, 0.1265, 0.8903], ["O", 0.0159, 0.3242, 0.911], ["Al", 0.3511, 0.4858, 0.9412], ["O", 0.4385, 0.8255, 0.8061], ["O", 0.336, 0.641, 0.9578], ["Ti", 0.7412, 0.6717, 0.7816], ["Ti", 0.2592, 0.7866, 0.8064], ["Ti", 0.1659, 0.1593, 0.6706], ["N", 0.1812, 0.8361, 0.6587], ["Ti", 0.8884, 0.0009, 0.7102], ["Al", 0.0013, 0.3335, 0.6711], ["O", 0.7635, 0.3041, 0.9107], ["O", 0.3346, 0.6798, 0.657], ["O", 0.6386, 0.4529, 0.9155], ["O", 0.2122, 0.1575, 0.85], ["O", 0.0069, 0.5216, 0.7557], ["O", 0.4466, 0.2416, 0.8086], ["Al", 0.1767, 0.1872, 0.9416], ["O", 0.5134, 0.6591, 0.8388], ["Ti", 0.5141, 0.7966, 0.6846]]}, "definitions": "The barrier for holes is the channel's valence edge less the insulator's, and that for electrons is the insulator's conduction edge less the channel's. By our own rule, the glass's valence edge passes over one filled level for every 20 anions, which in oxides usually puts it 0.2 to 0.7 eV under the highest, and with nitrogen can put it further. Its conduction edge passes over up to as many empty levels that are spread over fewer than ten atoms.", "run_times": ["r²SCAN and HSE06 on the channel's crystal (4 atoms): 11 s on 16 vCPUs (Intel Xeon).", "melt, quench and vibrations of the glass with PET-MAD, 6 runs (115 atoms): 2,244 to 2,670 s each on 4 vCPUs (AMD EPYC).", "r²SCAN relaxation of the glass in the DFT code, 6 runs (115 atoms): 169 to 391 s each on 16 vCPUs (AMD EPYC, Intel Xeon).", "levels of the glass in the DFT code, once with HSE06 and twice with dielectric-dependent PBE0, 6 runs (115 atoms): 301 to 462 s each on 16 vCPUs (AMD EPYC, Intel Xeon).", "melt and quench of the insulator on the channel with PET-MAD, 10 runs (303 atoms): 858 to 2,095 s each on 16 vCPUs (AMD EPYC, Intel Xeon).", "r²SCAN relaxation of the stack in the DFT code, 10 runs (393 atoms): 319 to 737 s each on 16 vCPUs (AMD EPYC, Intel Xeon)."]}